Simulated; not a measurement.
{"formula": "RbNiF3", "space_group": "Pm-3m", "property": "dielectric response", "method": {"name": "r²SCAN+U (U = 2.4 eV on Ni) finite displacements for the vibrations and the Born charges, by forces and Berry phases, and HSE06 perturbation theory for the electronic permittivity, at 0 K, in its magnetic order", "program": "dft", "known_error": "In our tests of this method on magnetic insulators in which HSE06 gave a value, most of them with a U, the electronic permittivity was typically 5% from the measured one (12 crystals, whose mean errors reached 10%), and the static one typically 7% (15, many measured at room temperature, whose mean errors reached 21%)."}, "notes": ["Perturbation theory here doesn't take r²SCAN with spin, so the electronic permittivity is HSE06's, on the same structure.", "The indices and the reflectance, at normal incidence, hold well below the gap and above the vibrations, and the polarisability is by Clausius and Mossotti's relation.", "Tensors have x along a and y in the plane of a and b, and a Born tensor is that of the atom at its site's listed position, with a row for each direction of the field.", "The listed frequencies are harmonic, at Γ and transverse, with each degenerate set given once. Stability away from Γ wasn't calculated.", "The remaining notes are on the crystal's structure and ground state.", "In our tests on five chlorides and bromides, the gap in r²SCAN with a U was up to 1.5 eV too narrow. We have tested no fluoride, whose gap may be several eV too narrow.", "r²SCAN+U can choose the wrong magnetic order, or give one to a crystal that really has none."], "values": {"static_permittivity": 5.77, "electronic_permittivity": 2.42, "ionic_permittivity": 3.36, "refractive_index": 1.55, "principal_refractive_indices": [1.555, 1.555, 1.555], "birefringence": 0.0, "reflectance_below_the_gap": 0.047, "electronic_polarisability_Å3_per_formula_unit": 5.2, "static_permittivity_tensor": [[5.77, 0, 0], [0, 5.77, 0], [0, 0, 5.77]], "electronic_permittivity_tensor": [[2.42, 0, 0], [0, 2.42, 0], [0, 0, 2.42]], "born_charges_e": [{"site": "Rb", "mean": 1.27}, {"site": "Ni", "mean": 2.24}, {"site": "F", "mean": -1.17, "tensor": [[-1.74, 0, 0], [0, -0.88, 0], [0, 0, -0.88]]}], "infrared_active_frequencies_cm-1": [132, 250, 388], "permittivity_that_each_adds": [0.68, 1.85, 0.82], "other_optical_frequencies_cm-1": [215], "highest_polar_longitudinal_frequency_cm-1": 474}, "structure": {"cell": {"a": 4.078}, "sites": [["Rb", "1a", 0, 0, 0], ["Ni", "1b", 0.5, 0.5, 0.5], ["F", "3c", 0, 0.5, 0.5]], "relaxed_in": "r²SCAN+U (U = 2.4 eV on Ni)", "starting_structure": "a calculated one from the Materials Cloud three-dimensional crystals database, as copied in the data set Massive Atomic Diversity"}, "ground_state": {"method": "r²SCAN+U", "program": "dft", "energy_above_hull_meV_per_atom": 0, "magnetic_order": "antiferromagnetic"}, "notes_on_the_results": {"notes": ["Of the 3.36 that the ions add to the mean permittivity, 1.85 comes from the vibration at 250 cm⁻¹ (kinetic energy 72% F and 27% Ni), 0.82 from that at 388 cm⁻¹ (86% F and 14% Ni) and 0.68 from that at 132 cm⁻¹ (56% Rb, 30% Ni and 14% F). The polar vibrations' mean frequency, weighted by what each adds and taken over inverse squares, is 213 cm⁻¹.", "The lowest optical vibration's kinetic energy is 56% Rb, 30% Ni and 14% F, and the highest one's 86% F and 14% Ni.", "The structure's symmetry forbids piezoelectricity.", "For comparison, the crystal was relaxed again and calculated wholly in PBEsol, with a U of 6.2 eV on Ni. Its volume there is 0.7% smaller. Its gap on the k-mesh is then 5.26 eV. That gives a mean electronic permittivity of 2.62 and a static one of 6.39, with the lowest vibration at 125 cm⁻¹. That relaxation, and any run in PBEsol with phonons or Berry phases, count in this record's times, but not in its values."]}, "run_times": {"this_property": ["r²SCAN+U finite-difference Γ-point phonons with their ground state (10 atoms, 4×4×4 k-mesh, spin-polarised): 24 s on 16 vCPUs (AMD EPYC).", "r²SCAN+U single point with Berry-phase polarisation, 5 runs (10 atoms, 4×4×4 k-mesh, spin-polarised): 7 to 15 s each on 4 vCPUs (AMD EPYC), summing to 55 s.", "HSE06 single point (10 atoms, 16 k-points, spin-polarised): 11 s on 16 vCPUs (AMD EPYC).", "HSE06 DFPT permittivity and Born charges with their ground state (10 atoms, 16 k-points, further k-points of its own for the field's response, spin-polarised): 77 s on 16 vCPUs (Intel Xeon).", "PBEsol+U single point, 2 runs (10 atoms, spin-polarised): 5 s (4×4×4 k-mesh) and 7 s (7×7×7 k-mesh) on 4 vCPUs (AMD EPYC).", "PBEsol+U relaxation (10 atoms, 4×4×4 k-mesh, spin-polarised, 5 steps): 7 s on 4 vCPUs (AMD EPYC).", "PBEsol+U single point with band energies, 3 runs (10 atoms, 7×7×7 k-mesh, spin-polarised): from 8 s (bands at 11 k-points) to 10 s (bands at 34 k-points) on 4 vCPUs (AMD EPYC), summing to 27 s.", "PBEsol+U DFPT Γ-point phonons, permittivity and Born charges with their ground state (10 atoms, 4×4×4 k-mesh, further k-points of its own for the field's response, spin-polarised): 58 s on 4 vCPUs (AMD EPYC).", "Together these used 40 vCPU-minutes."]}}